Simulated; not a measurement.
{"formula": "Nd2(C2O4)3·6H2O", "space_group": "P-1", "property": "point defect", "of": {"defect": "H vacancy", "site_is_one_of": [["H", "2i", 0.0399, 0.3614, 0.8784], ["H", "2i", 0.2107, 0.6868, 0.2167], ["H", "2i", 0.3567, 0.7418, 1.0107], ["H", "2i", 0.384, 0.9604, 0.2879], ["H", "2i", 0.4161, 0.0928, 0.7971], ["H", "2i", 0.4598, 0.6446, 0.8724]]}, "method": {"name": "r²SCAN+rVV10 supercell at one k-point, searched from several starting structures in PBEsol, corrected for its size, and set against HSE06's band edges", "program": "VASP 6.6.1, with our DFT code for the band edges and the permittivity, and pydefect 0.10.1 for the correction"}, "notes": ["The remaining notes are on the crystal's structure and ground state.", "Nd is calculated as trivalent, with its 4f electrons held in the core, so their moment and levels are left out. Its PAW file is pslibrary's, regenerated with an added f projector that was set by agreement with VASP.", "The gap in r²SCAN+rVV10 is usually too narrow, but the 4f levels that are left out, above all Pr's and Tb's, can really lie inside a wide gap, and make the real one narrower still."], "caution": "Some of these results are doubtful; see the notes after them.", "values": {"stable_charges": null, "transition_levels": null, "formation_energy_with_fermi_level_at_valence_band_top_eV": null, "formation_energy_with_fermi_level_in_mid_gap_eV": null}, "structure": {"cell": {"a": 5.965, "b": 7.493, "c": 8.815, "alpha": 98, "beta": 99.83, "gamma": 95.86}, "sites": [["Nd", "2i", 0.0082, 0.3133, 0.2929], ["H", "2i", 0.0399, 0.3614, 0.8784], ["H", "2i", 0.2107, 0.6868, 0.2167], ["H", "2i", 0.3567, 0.7418, 1.0107], ["H", "2i", 0.384, 0.9604, 0.2879], ["H", "2i", 0.4161, 0.0928, 0.7971], ["H", "2i", 0.4598, 0.6446, 0.8724], ["C", "2i", 0.0828, 0.0648, 0.9681], ["C", "2i", 0.1214, 0.9809, 0.4867], ["C", "2i", 0.4457, 0.5254, 0.5719], ["O", "2i", 0.0649, 0.6113, 0.2102], ["O", "2i", 0.133, 0.2247, 0.0401], ["O", "2i", 0.152, 0.0012, 0.8481], ["O", "2i", 0.2024, 0.8527, 0.5439], ["O", "2i", 0.2185, 0.0832, 0.4087], ["O", "2i", 0.2308, 0.4889, 0.5545], ["O", "2i", 0.3191, 0.6559, 0.9135], ["O", "2i", 0.4216, 0.4015, 0.3054], ["O", "2i", 0.4223, 0.8725, 0.2058]], "relaxed_in": "r²SCAN+rVV10", "starting_structure": "a measured one from the Crystallography Open Database"}, "ground_state": {"method": "r²SCAN+rVV10", "program": "our DFT code", "energy_above_hull_meV_per_atom": 30, "magnetic_order_without_4f_moments": "none"}, "notes_on_the_results": {"notes": ["Charges from +3 to −1 were calculated, in a supercell of 114 atoms whose images lie 10.0 Å apart. There, at one mean-value k-point, away from Γ, VASP relaxed ten defect structures with PBEsol, and then, with r²SCAN+rVV10, the best at each charge that the defect held. A relaxation stops, often at its first step in the second functional, once it is predicted to gain under 4 meV more in the first or 8 meV in the second, and that gain is counted. One that runs out of steps may have up to 50 meV left. The size correction (after Kumagai and Oba) uses a static permittivity of 4.5 to 6.2 by axis. Of the six sites that H has, only three were calculated.", "The band edges are HSE06's, by our DFT code, 4.9 eV apart. Aligned by the mean electrostatic potential, HSE06's valence-band top lies 0.80 eV below r²SCAN+rVV10's, and its conduction-band bottom 0.53 eV above r²SCAN+rVV10's, whose gap is 3.59 eV with the supercell's settings. The 4f electrons of Nd are held in the core, so any band edge, level or trapping that they would bring is left out. Unless it is said below, a deep level stays put while those edges move, so its depth changes by that edge's shift.", "The defect's levels aren't settled, since at a charge of +3, +2 and 0 a run didn't finish or didn't settle.", "The study goes on without counting those runs of the defect, so none of the numbers below is settled. That leaves no calculated state at a charge of +3 and +2, though one there may be stable. It may lie far lower, so any formation energy below may be far too high, and any charge beyond those that were calculated is a guess. As the Fermi level rises through the gap, the defect's charge goes from +1 to 0, then −1. (+1/0) isn't settled: it comes out 1.62 eV above the valence-band top and 3.30 eV below the conduction-band bottom, but would move towards the trapped hole's level by as much as that one is too deep. The crossing (+1/−1) doesn't depend on that, and lies 2.13 eV above the valence-band top. (0/−1) lies 2.64 eV above the valence-band top and 2.28 eV below the conduction-band bottom: its hole traps itself on a single O (one with 2 H neighbours). That comes from the closed shell's own orbital, counted from the band edge, which avoids the self-interaction that spreads such a carrier. This level moves with that edge, so HSE06's shift is no part of its depth.", "At a charge of +1, its nearest O (at first 0.98 Å away) moves about 0.2 Å outwards. At a charge of −1, its nearest O (at first 0.98 Å away) moves about 0.35 Å outwards, and one H and one O have formed a bond of 1.13 Å. At a charge of 0 the defect has the trapped hole. 94% of its orbital is on one O. The O's 2 bonds to H, of 0.97 to 1.13 Å, lengthen by between 0.02 and 0.44 Å. The O moves 0.53 Å relative to those neighbours. Another bond of 1.29 Å, between one H and one O, shortens by 0.28 Å.", "Formation energy, not settled: 1.67 eV with the Fermi level in mid-gap (0.05 eV at the valence-band top and −0.62 eV at the conduction-band bottom), with a chemical potential, counted from the element at 0 K, of −0.56 eV for H, in equilibrium with elemental C, solid CO₂ from the Materials Project and solid H₂O from the Materials Project. By these energies the crystal can't form from H₂ and O₂ at 1000 K and 1 bar (−0.71 eV for H and −1.10 eV for O), so, of the growths that its competing phases allow, the one that needs the least of those gases is taken, whether or not it is the best. Where the energy is below zero, the defect would form until it had moved the Fermi level. These energies put the crystal 30 meV per atom above its competing phases of other formulas, so it is taken as level with them, which narrows the chemical potentials' range or fixes them.", "At a charge of 0 the defect can capture an electron from the conduction-band bottom, which frees 2.28 eV. Its luminescence isn't settled, since its levels aren't, so these numbers are only for information. The atoms then move, by 4.2 amu^½ Å in mass-weighted distance, and give 1.45 eV to phonons, so the emission peaks at 0.83 eV. Of that relaxation, 0.39 eV is the correction for the cell's size, mostly for the ions' polarisation beyond it. The motion and its forces are only those within the cell. By the forces that set off that motion, the phonons' mean energy is 138 meV, and so the Huang–Rhys factor is 11. That makes the band 1.05 eV wide at half its height in the cold, and 1.06 eV at 300 K. The two states' parabolas cross 0.12 eV up, which is the classical barrier to capture without light. Any error in HSE06's gap passes into these energies.", "At a charge of +3, +2 and 0 at least one starting structure didn't settle, or rearranged the whole cell, and is left out. It didn't settle on every site, so a lower one may have been missed."], "on_the_method": {"known_error": "This sort of defect wasn't checked systematically, but donors' levels deeper than 0.1 eV were 0.4 eV from measured ones on average, and anion vacancies' 0.6 eV; formation energies were 0.5 eV off for Schottky and Frenkel pairs, nearly all in halides, and a like calculation of neutral oxygen vacancies was 0.8 eV off."}}, "run_times": {"this_property": ["Our DFT code, r²SCAN single point, 2 runs (38 atoms): 8 s (24 k-points) and 31 s (112 k-points) on 16 vCPUs (Intel Xeon).", "Our DFT code, r²SCAN single point with band energies, 3 runs (38 atoms): from 6 s (60 k-points, bands at 4 k-points) to 20 s (24 k-points, bands at 76 k-points) on 16 vCPUs, summing to 36 s.", "Our DFT code, HSE06 single point with band energies (38 atoms, 18 k-points, bands at 6 k-points): 2.2 min on 16 vCPUs (AMD EPYC).", "Our DFT code, r²SCAN DFPT Γ-point phonons, permittivity and Born charges with their ground state (38 atoms, 24 k-points): 12 min on 16 vCPUs (AMD EPYC).", "pydefect, finite-size charge corrections, 21 runs: 2 to 4 s each on 4 vCPUs (AMD EPYC), summing to 64 s.", "Its runs, timed or not, include those on the perfect crystal, and any on an element, but not those behind its hull of competing phases."]}}